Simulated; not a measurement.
{"formula": "SrAu2ZnGa2", "space_group": "P-3m1", "property": "electric field gradients and quadrupole couplings", "method": {"name": "r²SCAN", "program": "dft", "known_error": "These runs use's own PAW data, which differ from the ground state's."}, "notes": ["The gradients are for atoms at rest. Vzz is the tensor's principal value of largest size. A coupling is the size of eQVzz/h, for the isotope's tabulated quadrupole moment Q (Stone, IAEA, INDC(NDS)-0833, 2021).", "Spin–orbit coupling is left out, which can move the gradients at and beside Au. In our tests it moved some heavy elements' by next to nothing, and Bi's in Bi₂Se₃ by over half."], "caution": "Some of these results are doubtful; see the notes after them.", "values": {"sites": {"Sr": {"Vzz_1e21_V_per_m2": -1.91, "asymmetry": 0.0, "isotope": "87Sr", "quadrupole_coupling_size_MHz": 14.1, "highest_NQR_line_MHz": 2.35}, "Au": {"Vzz_1e21_V_per_m2": 10.0, "asymmetry": 0.0, "Vzz_axis": "along c (towards a neighbouring Ga)", "isotope": "197Au", "quadrupole_coupling_size_MHz": 132, "highest_NQR_line_MHz": 66.2}, "Zn": {"Vzz_1e21_V_per_m2": 2.33, "asymmetry": 0.0, "isotope": "67Zn", "quadrupole_coupling_size_MHz": 6.87, "highest_NQR_line_MHz": 2.06}, "Ga": {"Vzz_1e21_V_per_m2": 6.16, "asymmetry": 0.0, "isotope": "69Ga", "quadrupole_coupling_size_MHz": 25.5, "highest_NQR_line_MHz": 12.7}}}, "structure": {"cell": {"a": 4.404, "c": 7.401}, "sites": [["Sr", "1a", 0, 0, 0], ["Au", "2d", "1/3", "2/3", 0.3231], ["Zn", "1b", 0, 0, 0.5], ["Ga", "2d", "1/3", "2/3", 0.7034]], "relaxed_in": "r²SCAN", "starting_structure": "a calculated one from the Alexandria database"}, "ground_state": {"method": "r²SCAN", "program": "dft", "energy_above_hull_meV_per_atom": 62, "magnetic_order": "none"}, "notes_on_the_results": {"notes": ["By Löwdin's projections in the DFT code, Au's d orbitals hold 9.61 electrons, and dxy + dx²−y² − (dxz + dyz)/2 − dz² is −0.04, with z along the axis of Vzz. These counts move charge from anions to cations, so they compare only between sites with like neighbours, and to about 0.03 electron. A positive imbalance makes Vzz more positive, but uneven p orbitals, which aren't counted, often outweigh it.", "The gradient at Au is less sure than the known error says. Those of linear gold(I) were 11 to 38% too small, and those of square-planar gold(III) up to 1.9 mm/s off, most of all where the measured one is near zero.", "At Sr, Zn and Ga, a coarser mesh of k-points may change the gradient by up to a quarter, or by 0.04 × 10²¹ V/m² where it is small."]}, "run_times": {"this_property": ["r²SCAN single point with electric field gradients (6 atoms, 3,600 k-points): 33 s on 4 vCPUs (Intel Xeon).", "r²SCAN single point with electric field gradients on a coarser k-mesh as a check (6 atoms, 1,944 k-points): 22 s on 4 vCPUs (Intel Xeon).", "r²SCAN single point (6 atoms, 847 k-points): 20 s on 4 vCPUs (AMD EPYC).", "Together these used 5.0 vCPU-minutes."]}}